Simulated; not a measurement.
{"formula": "MgNiGa", "space_group": "Imma", "property": "Bader charges", "method": {"name": "r²SCAN, with Bader's analysis of the density", "program": "our DFT code", "known_error": "In our tests on over 100 crystals, our DFT code's and VASP's mean charges of an element differed by 0.01 e in the median, and by about 0.3 e at most, in perchlorates, where our DFT code's match a calculation with all the electrons."}, "notes": ["A Bader charge is not an oxidation state: in a salt it's usually smaller, and in an alloy it also counts how the atoms share the space.", "Our own script averages the atoms' charges, and gives any maximum of the density on a bond between two like atoms of a non-metal or metalloid to those atoms.", "Electrons between the atoms, as in an electride, count as an atom's unless the density has a maximum there."], "structure": {"cell": {"a": 5.051, "b": 5.072, "c": 6.747}, "sites": [["Mg", "4e", 0, 0.25, 0.6357], ["Ni", "4a", 0, 0, 0], ["Ga", "4c", 0.25, 0.25, 0.25]], "relaxed_in": "r²SCAN", "starting_structure": "a calculated one from the Open Quantum Materials Database"}, "values": {"mean_charges_e": {"Mg": 1.58, "Ni": -0.96, "Ga": -0.62}, "mean_basin_volumes_Å3": {"Mg": 5.9, "Ni": 18.1, "Ga": 19.2}}, "ground_state": {"method": "r²SCAN", "program": "our DFT code", "energy_above_hull_meV_per_atom": 15, "magnetic_order": "none"}, "notes_on_the_results": {"notes": ["The remaining notes are on the crystal's structure and ground state.", "The crystal lies 15 meV per atom above another structure of this formula, one from our own calculations in space group Cmcm."]}, "run_times": {"this_property": ["Our DFT code, r²SCAN single point with Bader charges (6 atoms, 10×10×10 k-mesh): 20 s on 4 vCPUs (AMD EPYC)."]}}